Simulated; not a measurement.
{"formula": "NbPt", "space_group": "Pmma", "property": "vacancy", "of": {"defect": "Pt vacancy", "charge": 0}, "method": {"name": "r²SCAN supercell, relaxed in a fixed cell", "program": "dft", "known_error": "In 25 pure metals the vacancy's energy was 0.3 eV from the measured one on average and up to 1.1 eV off; no alloy or metallic compound was checked, and of magnetic compounds only two oxides, whose O vacancies were 0.3 and 0.9 eV too high."}, "notes": ["The values leave out spin–orbit coupling.", "The remaining notes are on the crystal's structure and ground state.", "A real form can lie above another if it is made at high pressure or temperature. DFT can also misrank two forms, as r²SCAN puts rutile above anatase, and hcp Co above bcc."], "caution": "The crystal's structure or ground state is in some doubt; see the notes after the results.", "values": {"formation_energy_with_its_atom_put_in_its_element_eV": null, "element_as": null, "change_of_net_moment_muB": null}, "structure": {"cell": {"a": 4.655, "b": 2.785, "c": 5.028}, "sites": [["Nb", "2e", 0.25, 0, 0.1795], ["Pt", "2f", 0.25, 0.5, 0.6728]], "relaxed_in": "r²SCAN", "starting_structure": "a calculated one from the Materials Project"}, "ground_state": {"method": "r²SCAN", "program": "dft", "energy_above_hull_meV_per_atom": 18, "magnetic_order": "antiferromagnetic"}, "notes_on_the_results": {"notes": ["Its energy isn't settled. It changes the moments of atoms over 5.0 Å away by up to 0.4 μB, so the supercell has left the crystal's magnetic state. In a supercell of 64 atoms that repeats every 10.8 Å, the calculation gave 3.67 eV for the vacancy, against fcc Pt (space group Fm-3m). A lone vacancy's energy in this crystal may be very different, so nothing here counts as a value. A learned potential (PET-OMat) gave DFT its first guess.", "The remaining notes are on the crystal's structure and ground state.", "The crystal lies 18 meV per atom above another structure of this formula, one built by analogy with a form of VPt, in space group P4/mmm.", "DFT often gives a metal weak moments that the real one lacks, so this one's may not be real."]}, "run_times": {"this_property": ["The learned potential PET-OMat, relaxations of a supercell with a vacancy (63 atoms, 1 defect position): 25 s on 16 vCPUs (AMD EPYC).", "r²SCAN relaxation in a fixed cell, 2 runs (16 k-points, spin-polarised, 4 steps): 5.1 min (64 atoms) and 7.1 min (63 atoms) on 16 vCPUs (AMD EPYC).", "r²SCAN single point, 2 runs (spin-polarised): 30 s (8 atoms, 1,512 k-points) and 5.2 min (63 atoms, 16 k-points) on 16 vCPUs (AMD EPYC).", "r²SCAN single point, 2 runs (8 atoms, 128 k-points, spin-polarised): 21 to 22 s each on 4 vCPUs (AMD EPYC).", "r²SCAN single point (63 atoms, 189 k-points, spin-polarised): 14 min on 32 vCPUs (AMD EPYC).", "Together these used 13 vCPU-hours.", "Its runs, timed or not, include those on the perfect crystal, but not any shared ones behind its element's energy."]}}